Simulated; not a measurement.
{"formula": "Zr2Co", "space_group": "Immm", "property": "plasma frequency and Fermi velocity", "method": {"name": "r²SCAN", "program": "The DFT code and BoltzTraP2 26.3.1", "known_error": "In our tests on 28 metals, its plasma frequencies missed the measured ones by 13% in the median and were mostly too high, most of all in the magnets Fe and FeSn, at 1.7 and 2.6 times the measured."}, "notes": ["BoltzTraP2 interpolated the bands from 313 irreducible k-points. The sums over the Fermi surface are at 300 K, without spin–orbit coupling. The plasma frequency is Drude's, unscreened. All electrons are taken to have one mean free path λ, which isn't calculated. Correlations that make electrons heavier are left out.", "The remaining notes are on the crystal's structure and ground state.", "r²SCAN puts the magnetic metals Cr, Fe and Co too low in energy beside many of their compounds, so one that has been made can seem unstable, most of all where that element is among its competing phases."], "caution": "The crystal's structure or ground state is in some doubt; see the notes after the results.", "values": {"plasma_frequency_eV": 3.75, "rms_fermi_velocity_1e5_m_per_s": 3.13, "resistivity_times_mean_free_path_1e-16_ohm_m2": 12.1, "lowest_plasma_frequency_eV": 2.31, "highest_plasma_frequency_eV": 4.92, "resistivity_times_mean_free_path_along_best_axis_1e-16_ohm_m2": 6.99, "resistivity_times_mean_free_path_along_worst_axis_1e-16_ohm_m2": 27.5}, "structure": {"cell": {"a": 3.305, "b": 6.109, "c": 11.241}, "sites": [["Zr", "4g", 0, 0.2544, 0], ["Zr", "4i", 0, 0, 0.2841], ["Co", "4j", 0.5, 0, 0.1212]], "relaxed_in": "r²SCAN", "starting_structure": "a calculated one from the Alexandria database"}, "ground_state": {"method": "r²SCAN", "program": "dft", "energy_above_hull_meV_per_atom": 75, "magnetic_order": "none"}, "notes_on_the_results": {"notes": ["The plasma frequency is 4.92 eV along a, 3.54 along c and 2.31 along b, with a root mean square of 3.75. On their own k-mesh, these sums have 1.04 states per eV and atom at the Fermi level.", "The resistivity times λ is 6.99 × 10⁻¹⁶ Ω m² along a, 14.7 along c and 27.5 along b, with a harmonic mean of 12.1.", "The remaining notes are on the crystal's structure and ground state.", "Another structure of this formula, a measured one (COD 1524514) in space group I4/mcm, lies 23 meV per atom below the crystal."]}, "run_times": {"this_property": ["r²SCAN single point with band energies (6 atoms, 432 k-points, bands at 135 k-points): 27 s on 4 vCPUs (Intel Xeon).", "r²SCAN single point with band energies, 2 runs (6 atoms, 432 k-points): 10 s (bands at 320 k-points) and 13 s (bands at 313 k-points) on 16 vCPUs (Intel Xeon).", "BoltzTraP2, band interpolation and Boltzmann transport, 2 runs (6 atoms, 6 bands): 5 s (135 irreducible k-points) and 5 s (313 irreducible k-points) on 4 vCPUs (AMD EPYC).", "Together these used 8.6 vCPU-minutes."]}}